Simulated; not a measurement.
{"formula": "InGeF5", "space_group": "C2/m", "property": "Bader charges", "method": {"name": "r²SCAN+rVV10, with Bader's analysis of the density", "program": "our DFT code", "known_error": "In our tests on over 100 crystals, our DFT code's and VASP's mean charges of an element differed by 0.01 e in the median, and by about 0.3 e at most, in perchlorates, where our DFT code's match a calculation with all the electrons."}, "notes": ["A Bader charge is not an oxidation state: in a salt it's usually smaller, and in an alloy it also counts how the atoms share the space.", "Our own script averages the atoms' charges, and gives any maximum of the density on a bond between two like atoms of a non-metal or metalloid to those atoms.", "The remaining notes are on the crystal's structure and ground state.", "The gap of a halide in r²SCAN+rVV10 is typically 25 to 35% too narrow, by our tests."], "caution": "The crystal's structure or ground state is in some doubt; see the notes after the results.", "structure": {"cell": {"a": 9.576, "b": 4.085, "c": 6.593, "beta": 124.91}, "sites": [["In", "2a", 0, 0, 0], ["Ge", "2d", 0, 0.5, 0.5], ["F", "2b", 0, 0.5, 0], ["F", "4i", 0.0513, 0, 0.3531], ["F", "4i", 0.2605, 0, 0.1714]], "relaxed_in": "r²SCAN+rVV10", "starting_structure": "a calculated one from the Alexandria database"}, "values": {"mean_charges_e": {"In": 2.22, "Ge": 1.6, "F": -0.76}, "mean_basin_volumes_Å3": {"In": 11.0, "Ge": 15.8, "F": 15.8}}, "ground_state": {"method": "r²SCAN+rVV10", "program": "our DFT code", "energy_above_hull_meV_per_atom": 158, "magnetic_order": "none"}, "notes_on_the_results": {"notes": ["The remaining notes are on the crystal's structure and ground state.", "The crystal's relaxation moved far from the starting structure."]}, "run_times": {"this_property": ["Our DFT code, r²SCAN+rVV10 single point with Bader charges (7 atoms, 384 k-points): 19 s on 4 vCPUs (Intel Xeon)."]}}